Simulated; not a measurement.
{"formula": "SmOF", "space_group": "R-3m", "property": "point defect", "of": {"defect": "Sm vacancy"}, "method": {"name": "HSE06 supercell at one k-point, with the atoms held where r²SCAN left them after a search in PBEsol, and corrected for its size", "program": "VASP 6.6.1, with our DFT code for the band gap and the permittivities, and pydefect 0.10.1 for the correction"}, "notes": ["Charges from +3 to −3 were calculated, in a supercell of 66 atoms whose images lie 10.3 Å apart. There, at one mean-value k-point, away from Γ, VASP relaxed 59 defect structures with PBEsol, and then, with r²SCAN, the best at each charge that the defect held. A relaxation stops, often at its first step in the second functional, once it is predicted to gain under 4 meV more in the first or 8 meV in the second, and that gain is counted. One that runs out of steps may have up to 50 meV left. The size correction (after Kumagai and Oba) uses a static permittivity of 11.7 to 12.7 by axis.", "At a charge of −1 or above, the vacancy's holes can bond the anions around it in many ways. So further starting structures brought those anions together, or moved one towards the empty site. The most promising new structures, if any, were also relaxed in r²SCAN, and count where it finds them clearly lower. A still lower one isn't ruled out.", "Only the nearest neighbours are listed, so longer bonds may be left out.", "The remaining notes are on the crystal's structure and ground state.", "Sm is calculated as trivalent, with its 4f electrons held in the core, so their moment and levels are left out. Its PAW file is pslibrary's, regenerated with an added f projector that was set by agreement with VASP.", "Sm's empty 4f level may really lie below the conduction band, and narrow the gap.", "The gap in r²SCAN is usually too narrow, unless a real 4f level lies inside it."], "caution": "Some of these results are doubtful; see the notes after them.", "values": {"host_band_gap_eV": 6.24, "stable_charges": null, "transition_levels": [{"charges": "+2/+1", "above_valence_band_eV": 0.93, "below_conduction_band_eV": 5.31}, {"charges": "+1/0", "above_valence_band_eV": 1.74, "below_conduction_band_eV": 4.5}, {"charges": "0/-3", "above_valence_band_eV": null, "below_conduction_band_eV": null}]}, "structure": {"cell": {"a": 3.898, "c": 19.401}, "sites": [["Sm", "6c", 0, 0, 0.2419], ["O", "6c", 0, 0, 0.1215], ["F", "6c", 0, 0, 0.3697]], "relaxed_in": "r²SCAN", "starting_structure": "a calculated one from the Materials Project"}, "ground_state": {"method": "r²SCAN", "program": "our DFT code", "energy_above_hull_meV_per_atom": 0, "magnetic_order_without_4f_moments": "none"}, "notes_on_the_results": {"notes": ["VASP then ran HSE06 on seven of the defect's structures and on the perfect cell, with the atoms held. Those are the states that were stable in r²SCAN or might become so, and the hybrid hasn't tested any other charge. The valence-band top is the perfect cell's highest level, moved by r²SCAN's step from its k-point to the true top, and the gap of 6.2 eV is HSE06's by our DFT code. The 4f electrons of Sm are held in the core, so any band edge, level or trapping that they would bring is left out.", "The study in r²SCAN has these doubts. The closed shell at a charge of −1 came out unstable beside a stable open one, from whose structure it wasn't started. So a lower form or spin of it may have been missed, and its energy and levels aren't settled. The hybrid ran only on its structures, so a level beside a charge of −1 isn't settled here either.", "As the Fermi level rises through the gap, the defect's charge seems to go from +2 to +1, then 0, then −3. (+2/+1) lies 0.93 eV above the valence-band top and 5.31 eV below the conduction-band bottom. (+1/0) lies 1.74 eV above the valence-band top and 4.50 eV below the conduction-band bottom. (0/−3) isn't settled, and came out 1.97 eV above the valence-band top and 4.27 eV below the conduction-band bottom. It takes more than one electron at once, but there the charge −1 lies 0.07 eV higher and −2 lies 0.07 eV higher, so near that a negative U isn't shown.", "Counting from the valence-band top, the study from r²SCAN's energies, in the same gap, has (+2/+1) at 1.02 eV; (+1/0) at 1.66 eV; (0/−2) at 1.75 eV; (−2/−3) at 1.95 eV. Not all of that study's levels are settled.", "At a charge of −3, its 4 nearest O (at first 2.33 Å away) move about 0.25 Å outwards, and its 4 nearest F (at first 2.49 Å away) move about 0.2 Å outwards. At a charge of 0, with one unpaired electron and 92% of the atoms' spin on two O, one O atom nearby moves 1.4 Å towards the site, and then has 1 O at 1.36 Å. At a charge of +1, one O atom nearby moves 2.4 Å, into the empty site, and then has 2 O at 1.45 to 1.48 Å. At a charge of +2, with one unpaired electron and 78% of the atoms' spin on two O, one O atom nearby moves 2.5 Å, into the empty site, and then has 2 O at 1.35 to 1.41 Å.", "At a charge of +2, HSE06 leaves a force of 1.7 eV/Å, net of any in the perfect cell, on an atom, so that state might gain up to some tenths of an eV by relaxing.", "HSE06 often makes so wide a gap too narrow, by a few tenths of an eV or, in the widest, by over 2 eV, so levels may lie further from one edge or both than is given, and one just inside the true gap may be missed."], "on_the_method": {"known_error": "This sort of defect wasn't checked systematically, but donors' levels deeper than 0.1 eV were 0.3 eV from measured ones on average, and anion vacancies' 0.5 eV."}}, "run_times": {"this_property": ["Our DFT code, r²SCAN single point (6 atoms, 108 k-points): 3 s on 4 vCPUs (Intel Xeon 6975P-C).", "Our DFT code, HSE06 single point with band energies (6 atoms, 64 k-points, bands at 2 k-points): 18 s on 16 vCPUs (Intel Xeon).", "Our DFT code, r²SCAN single point with band energies (6 atoms, 256 k-points, bands at 4 k-points): 9 s on 4 vCPUs (Intel Xeon Platinum 8259CL).", "Our DFT code, r²SCAN DFPT Γ-point phonons, permittivity and Born charges with their ground state (6 atoms, 108 k-points): 70 s on 4 vCPUs (AMD EPYC).", "pydefect, finite-size charge corrections, 69 runs: 1 to 3 s each on 4 vCPUs, summing to 2.5 min.", "Its runs, timed or not, include those on the perfect crystal, and the semilocal search for the defect's structures."]}}